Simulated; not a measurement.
{"formula": "SrO3", "space_group": "Aea2", "property": "doping limits", "method": {"name": "r²SCAN supercells of the charged native defects, at one k-point, corrected for their size, and set against HSE06's band edges", "program": "VASP 6.6.1, with our DFT code for the band edges and the permittivity, and pydefect 0.10.1 for the correction", "known_error": "Where two crystals' limits differed by 0.75 eV or more, the one with the lower value had reached the higher measured carrier density in 26 of 26 p-type pairs, mostly against three oxides, and 36 of 47 n-type ones, and in wide gaps the limits can be too hopeful by 0.7 eV or more."}, "notes": ["The limits are from vacancies of Sr and O; the vacancy of a whole O₃ group; interstitial Sr and O; the antisites Sr on O and O on Sr. Net charges are in brackets, with any spin. The elements' usual charges are no guide here, so each is taken with its electrons paired at growing charges of both signs, up to one that is too great for it, and beyond 4 only as far as its ions' full charges lead. One that involves only Sr keeps its usual charge, though. Unpaired electrons are tried where one of those states has a level for them. A listed state needn't be the defect's stable one anywhere in the gap, and at a high charge may include carriers that the host traps beside it. A defect that rebuilds its bonds in a way that wasn't calculated may cost less, which would make a limit too hopeful. No group was calculated as an interstitial. The supercell has 64 atoms, and its images lie 10.6 Å apart. There, at one mean-value k-point, away from Γ, VASP relaxed 58 defect structures with PBEsol, and then, with r²SCAN, each defect's best at each charge that it held. A relaxation stops, often at its first step in the second functional, once it is predicted to gain under 4 meV more in the first or 8 meV in the second, and that gain is counted. One that runs out of steps may have up to 50 meV left. The size correction (after Kumagai and Oba) uses a static permittivity of 6.2 to 13.3 by axis.", "A limit is the Fermi level at which the first of these native defects costs nothing, and says nothing of whether a dopant dissolves or is shallow.", "The remaining notes are on the crystal's structure and ground state.", "The gap in r²SCAN is typically 20 to 30% too narrow, by our tests."], "caution": "Some of these results are doubtful; see the notes after them.", "structure": {"cell": {"a": 5.862, "b": 6.533, "c": 5.952}, "sites": [["Sr", "4a", 0, 0, 0], ["O", "4a", 0, 0, 0.4729], ["O", "8b", 0.1199, 0.1432, 0.6168]], "relaxed_in": "r²SCAN", "starting_structure": "a calculated one, made by putting other elements into a structure from the Materials Project or the Crystallography Open Database and relaxing it with the learned potential PET-OMat"}, "values": {"host_band_gap_eV": 4.48, "p_type_limit_above_valence_band_eV": -0.58, "n_type_limit_below_conduction_band_eV": null, "growth_for_these_limits": "the only one that competing phases leave", "are_only_lower_bounds": true}, "ground_state": {"method": "r²SCAN", "program": "our DFT code", "energy_above_hull_meV_per_atom": 71, "magnetic_order": "none"}, "notes_on_the_results": {"notes": ["Aligned by the mean electrostatic potential, HSE06's valence-band top lies 0.91 eV below r²SCAN's, and its conduction-band bottom 0.73 eV above r²SCAN's, whose gap is 2.84 eV with the supercell's settings. The chemical potentials are bounded by the crystal's competing phases, calculated in our DFT code with r²SCAN at 0 K, and by O₂ at 1000 K and 1 bar, with free energies from CODATA and the NIST-JANAF tables. Any lower form of its own formula is ignored. These energies put the crystal 64 meV per atom above its competing phases of other formulas, so it is taken as level with them, which narrows the chemical potentials' range or fixes them. No growth is in equilibrium with so unstable a crystal. Its own atoms' chemical potentials are on average 0.06 eV higher than those that are used, and one element's may be many times that, which could shift a limit either way.", "p-type limit: −0.58 eV, counted from the valence-band top into the gap, and so inside the band. Only with the Fermi level there would the O₃ vacancy (2+) cost nothing. In a gap this wide, the error in that edge leaves it open whether p-type doping is hindered. This is with chemical potentials, counted from the elements at 0 K, of −6.29 eV for Sr and 0.00 eV for O, in equilibrium with solid SrO₂ from OQMD. By these energies the crystal can't form from O₂ at 1000 K and 1 bar (−1.10 eV for O).", "In that growth, with the Fermi level at the valence-band top, the formation energies, in the order in which the donors would pin it, are 1.15 eV for the O₃ vacancy (2+), 2.30 eV for Sr on O (2+), 1.26 eV for O on Sr (+, spin 1/2), 3.11 eV for interstitial Sr (2+), 3.22 eV for O on Sr (2+), 2.95 eV for Sr on O (+, spin 1/2) and 3.23 eV for interstitial Sr (+, spin 1/2). Where a defect costs more at a greater charge, by these energies it never takes that charge with the Fermi level in the gap. For a lower form of interstitial Sr (2+) there is only a rough estimate from PBEsol, by which it would pin the Fermi level later. Around the O₃ vacancy (2+), its 3 nearest Sr (at first 2.56 to 2.96 Å away) move about 0.25 Å outwards, counted from where the group's middle was.", "n-type limit: not settled, since the whole cell rearranged around the O vacancy (4−) and one form of interstitial O (4−), which might pin first. The structures that did settle put it at 2.53 eV or more, counted from the conduction-band bottom into the gap. With the Fermi level at that value, the O vacancy (2−) costs nothing. This is in the same growth.", "In that growth, with the Fermi level at the conduction-band bottom, the formation energies, in the order in which the acceptors would pin it, are −5.06 eV for the O vacancy (2−), −5.02 eV for interstitial O (2−), −2.47 eV for interstitial O (−, spin 1/2), −7.20 eV for interstitial O (3−, spin 1/2), −8.91 eV for interstitial O (4−), −4.29 eV for the O₃ vacancy (2−), −4.17 eV for the Sr vacancy (2−), −6.22 eV for O on Sr (3−, spin 1/2), −4.08 eV for O on Sr (2−), −7.39 eV for O on Sr (4−), −1.14 eV for the Sr vacancy (−, spin 1/2) and −1.00 eV for O on Sr (−, spin 1/2). For Sr on O (2−) and Sr on O (4−) there is only a rough estimate from PBEsol, by which each would pin the Fermi level later. Around the O vacancy (2−), one O atom nearby moves 1.1 Å, to lie between two empty sites, and then has 4 Sr at 2.34 to 2.40 Å and 1 O at 2.84 Å, while 2 other O atoms move 0.6 to 0.7 Å.", "HSE06 often falls short in a gap this wide. DD-RSH-CAM, a hybrid whose exact exchange follows the crystal's screening in r²SCAN, puts the band edges 7.3 eV apart, by our DFT code and without spin–orbit coupling. In oxides that is often 0.5 eV or more too wide. With its edges in place of HSE06's, the same defects would give a p-type limit of 1.20 eV. That can't be trusted across so large a difference, but the limits from HSE06 are probably too hopeful.", "The O vacancy (2+), the O vacancy (+), the O₃ vacancy (4+), the O₃ vacancy (3+), interstitial O (2+), interstitial O (+), Sr on O (4+), Sr on O (3+), O on Sr (4+), O on Sr (3+) and the O₃ vacancy (4−) are left out, since each doesn't hold that charge here, and takes electrons from the valence band or from distant atoms. Whether a defect holds a charge was tested only in PBEsol or r²SCAN, so a state that is left out might be held with the Fermi level between r²SCAN's band edge and HSE06's. The p-type limit lies beyond r²SCAN's own band edge, so such a state could pin the Fermi level sooner. A hole or an electron in a wide orbital that is made of a band's own states is taken to move with that band's edge from r²SCAN to HSE06. The formation energies above include that change, which is 1.82 eV for O on Sr (2+).", "A self-trapped hole in the perfect crystal, which isn't counted here, costs nothing with the Fermi level 0.87 eV above the valence-band top, so by this method it pins the Fermi level there first."]}, "run_times": {"this_property": ["Our DFT code, r²SCAN single point (8 atoms, 96 k-points): 3 s on 4 vCPUs (AMD EPYC 9R45).", "Our DFT code, HSE06 single point (8 atoms, 108 k-points): 20 s on 16 vCPUs (AMD EPYC).", "Our DFT code, r²SCAN single point with band energies (8 atoms, 245 k-points, bands at 4 k-points): 8 s on 4 vCPUs (Intel Xeon 6975P-C).", "Our DFT code, r²SCAN DFPT Γ-point phonons, permittivity and Born charges with their ground state (8 atoms, 128 k-points, further k-points of its own for the field's response): 54 s on 4 vCPUs (Intel Xeon 6975P-C).", "pydefect, finite-size charge corrections, 78 runs: 1 to 3 s each on 4 vCPUs (AMD EPYC), summing to 2.6 min.", "Our DFT code, r²SCAN DFPT permittivity and Born charges with their ground state (8 atoms, 128 k-points, further k-points of its own for the field's response): 19 s on 4 vCPUs (Intel Xeon 6975P-C).", "Our DFT code, RPA@r²SCAN dielectric matrix at one q-point with its ground state (8 atoms, 4 k-points, 1,023 empty bands, 150 eV screening cutoff): 5 s on 16 vCPUs (AMD EPYC).", "Our DFT code, DD-RSH-CAM single point (8 atoms, 108 k-points): 13 s on 16 vCPUs (Intel Xeon 6975P-C).", "Its runs, timed or not, include those on the perfect crystal, and any on an element, but not those behind its hull of competing phases."]}}